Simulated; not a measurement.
{"formula": "KReO4", "space_group": "I4_1/a", "property": "orbital make-up of the electronic states", "method": {"name": "r²SCAN, with Löwdin's projections of the states", "program": "our DFT code", "known_error": "In our tests on 61 crystals, our DFT code and VASP agreed within 0.05 eV on a centre and 1 point on a share nine times in ten, but another choice of orbitals often changes a share by 10 to 60% of itself, and typically moves a centre by 0.1 eV, or by 0.3 for an early metal's d and 0.7 for a metal's p."}, "notes": ["Our DFT code projects the states on free atoms' orbitals, made orthogonal by Löwdin's method, and our own script averages over energy, so counts and shares are approximate.", "A shell's centre is the mean energy of the middle 80% of its filled states, over all its element's atoms, and its marks are the means around their 10% and 90% points. Its count includes its share of the bonds, so a formally empty shell has one too.", "What a shell has below the lowest energy that is counted, as in the 2s bands of N, O and F, is left out, so its count can be short.", "Energies are from the valence-band top, and states are counted down to −12 eV, or −17 for K 3p. A shell may have gaps between its marks, so its centre is a mean and needn't be a level. Weight in a distant band can pull a mark far out, and the centre too.", "The shares of the highest filled and the lowest empty state are means over any states that are degenerate with them. Those within 0.3 eV can differ, since a flatter band nearby can outweigh that state.", "The rest of the states lies in shells that aren't named, such as most elements' outer s, or in no orbital, as between the atoms. Most metals' empty p shells aren't projected on, so their neighbours' counts and shares take in part of that weight.", "These states are calculated without spin–orbit coupling, which would split Re 5d.", "The remaining notes are on the crystal's structure and ground state.", "The gap in r²SCAN is typically 20 to 30% too narrow, by our tests."], "values": {"filled_shells": {"K 3p": {"electrons_per_atom": 6.0, "centre_eV": -10.11, "lower_mark_eV": -10.2, "upper_mark_eV": -10.1}, "Re 5d": {"electrons_per_atom": 3.9, "centre_eV": -3.87, "lower_mark_eV": -4.3, "upper_mark_eV": -3.5}, "O 2p": {"electrons_per_atom": 4.7, "centre_eV": -1.68, "lower_mark_eV": -4.1, "upper_mark_eV": -0.2}}, "shares_within_0.3_eV_of_the_valence_band_top_percent": {"O 2p": 98, "the rest": 1}, "shares_within_0.3_eV_of_the_conduction_band_bottom_percent": {"Re 5d": 49, "O 2p": 44, "the rest": 7}, "shares_of_the_highest_filled_state_percent": {"O 2p": 99, "the rest": 1}, "shares_of_the_lowest_empty_state_percent": {"Re 5d": 48, "O 2p": 40, "the rest": 12}}, "structure": {"origin_choice": 2, "cell": {"a": 5.697, "c": 12.506}, "sites": [["K", "4a", 0, 0.25, 0.125], ["Re", "4b", 0, 0.25, 0.625], ["O", "16f", 0.1243, 0.0334, 0.7038]], "relaxed_in": "r²SCAN", "starting_structure": "a measured one from the Crystallography Open Database"}, "ground_state": {"method": "r²SCAN", "program": "our DFT code", "energy_above_hull_meV_per_atom": 0, "magnetic_order": "none"}, "notes_on_the_results": {"notes": ["The highest energy at which K 3p holds most of the states is −10.03 eV, and the next band begins 5.55 eV above that.", "The remaining notes are on the crystal's structure and ground state.", "The crystal's relaxation began in space group I4_1 with 12 atoms in the primitive cell, and ended within 0.03 Å of the higher symmetry of space group I4_1/a.", "An estimate puts this formula's other structure higher. It rests on a stored DFT result in our DFT code's r²SCAN+rVV10, shifted by a fit to the scale of our DFT code's r²SCAN. Only the shift depends on a structure that a learned potential relaxed."]}, "run_times": {"this_property": ["Our DFT code, r²SCAN single point with density of states (12 atoms, 5×5×5 k-mesh, 11×11×11 k-mesh for the density of states): 13 s on 16 vCPUs (AMD EPYC)."]}}